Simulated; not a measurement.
{"formula": "Mg2Ag2Al", "space_group": "Immm", "property": "plasma frequency and Fermi velocity", "method": {"name": "r²SCAN", "program": "The DFT code and BoltzTraP2 26.3.1", "known_error": "In our tests on 28 metals, its plasma frequencies missed the measured ones by 13% in the median and were mostly too high, most of all in the magnets Fe and FeSn, at 1.7 and 2.6 times the measured."}, "notes": ["BoltzTraP2 interpolated the bands from 1574 irreducible k-points. The sums over the Fermi surface are at 300 K, without spin–orbit coupling. The plasma frequency is Drude's, unscreened. All electrons are taken to have one mean free path λ, which isn't calculated. Correlations that make electrons heavier are left out."], "values": {"plasma_frequency_eV": 6.53, "rms_fermi_velocity_1e5_m_per_s": 10.5, "resistivity_times_mean_free_path_1e-16_ohm_m2": 12.9, "lowest_plasma_frequency_eV": 5.13, "highest_plasma_frequency_eV": 7.97, "resistivity_times_mean_free_path_along_best_axis_1e-16_ohm_m2": 9.27, "resistivity_times_mean_free_path_along_worst_axis_1e-16_ohm_m2": 18.1}, "structure": {"cell": {"a": 4.36, "b": 5.538, "c": 7.914}, "sites": [["Mg", "4i", 0, 0, 0.3107], ["Ag", "4g", 0, 0.2569, 0], ["Al", "2b", 0, 0.5, 0.5]], "relaxed_in": "r²SCAN", "starting_structure": "a calculated one from the Alexandria database"}, "ground_state": {"method": "r²SCAN", "program": "dft", "energy_above_hull_meV_per_atom": 64, "magnetic_order": "none"}, "notes_on_the_results": {"notes": ["The plasma frequency is 7.97 eV along a, 6.16 along b and 5.13 along c, with a root mean square of 6.53. On their own k-mesh, these sums have 0.28 states per eV and atom at the Fermi level.", "The resistivity times λ is 9.27 × 10⁻¹⁶ Ω m² along a, 14.4 along b and 18.1 along c, with a harmonic mean of 12.9.", "The remaining notes are on the crystal's structure and ground state.", "The crystal's relaxation began in space group C2/m with 5 atoms in the primitive cell, and ended within 0.03 Å of the higher symmetry of space group Immm."]}, "run_times": {"this_property": ["r²SCAN single point with band energies, 3 runs (5 atoms, 480 k-points): from 20 s to 26 s (both of those: bands at 320 k-points) on 4 vCPUs (Intel Xeon), summing to 69 s.", "r²SCAN single point with band energies, 2 runs (5 atoms, 480 k-points): 8 s (bands at 614 k-points) and 15 s (bands at 1,574 k-points) on 16 vCPUs (Intel Xeon).", "BoltzTraP2, band interpolation and Boltzmann transport, 3 runs (5 atoms, 4 bands): from 8 s (209 irreducible k-points) to 14 s (1,574 irreducible k-points) on 4 vCPUs (Intel Xeon), summing to 32 s.", "Together these used 13 vCPU-minutes."]}}